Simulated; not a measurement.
{"formula": "Ca3GaSn3", "space_group": "C2/m", "property": "Mössbauer parameters", "of": {"nucleus": "119Sn"}, "method": {"name": "r²SCAN", "program": "dft", "known_error": "In our tests its isomer shifts missed 27 measured ones by 0.12 mm/s on average, and its splittings were typically a quarter off, and too large for tin(II)."}, "notes": ["The parameters are for atoms at rest. Velocities are for the γ ray of 23.87 keV. The splitting has the sign of eQVzz, for the excited level's tabulated quadrupole moment Q of −132 mb (Stone, IAEA, INDC(NDS)-0833, 2021). A site's number counts its element's sites in the structure's order.", "The isomer shift is against CaSnO₃ or SnO₂, from the density at the nucleus by a straight line that is fitted to the measured shifts of 27 sites. How well it ranks similar crystals hasn't been tested.", "Spin–orbit coupling is left out, which can move the gradients at and beside Sn. In our tests it moved some heavy elements' by next to nothing, and Bi's in Bi₂Se₃ by over half."], "values": {"sites": {"Sn1": {"isomer_shift_mm_per_s": 2.15, "quadrupole_splitting_mm_per_s": 0.59, "Vzz_1e21_V_per_m2": -7.09, "asymmetry": 0.15, "Vzz_axis": "towards a neighbouring Ga"}, "Sn2": {"isomer_shift_mm_per_s": 1.98, "quadrupole_splitting_mm_per_s": 1.48, "Vzz_1e21_V_per_m2": -17.0, "asymmetry": 0.55, "Vzz_axis": "along b"}, "Sn3": {"isomer_shift_mm_per_s": 1.96, "quadrupole_splitting_mm_per_s": 1.55, "Vzz_1e21_V_per_m2": -17.9, "asymmetry": 0.51, "Vzz_axis": "along b"}}, "mean_isomer_shift_mm_per_s": 2.03}, "structure": {"cell": {"a": 11.537, "b": 4.74, "c": 15.023, "beta": 107.88}, "sites": [["Ca", "4i", 0.0157, 0, 0.3804], ["Ca", "4i", 0.1034, 0, 0.9229], ["Ca", "4i", 0.2245, 0, 0.2292], ["Ga", "4i", 0.2867, 0, 0.6125], ["Sn", "4i", 0.3515, 0, 0.4491], ["Sn", "4i", 0.3855, 0, 0.9234], ["Sn", "4i", 0.4926, 0, 0.7697]], "relaxed_in": "r²SCAN", "starting_structure": "a calculated one from the Alexandria database"}, "ground_state": {"method": "r²SCAN", "program": "dft", "energy_above_hull_meV_per_atom": 46, "magnetic_order": "none"}, "notes_on_the_results": {"notes": ["By Löwdin's projections, Sn1's valence shell holds 1.38 s and 2.82 p electrons, of which the p orbital along the axis of Vzz holds 0.97 electrons, and the two across it 0.92 each on average; Sn2's valence shell holds 1.43 s and 3.17 p electrons, of which the p orbital along the axis of Vzz holds 1.26 electrons, and the two across it 0.95 each on average; Sn3's valence shell holds 1.40 s and 3.17 p electrons, of which the p orbital along the axis of Vzz holds 1.27 electrons, and the two across it 0.95 each on average. These counts move charge from anions to cations, so they compare only between sites with like neighbours, and to about 0.03 electron. In our tests such counts followed large changes of a gradient, but not always those of about 10%. In a few test crystals an s electron was worth about +3.6 mm/s of shift, and a p electron −0.4."]}, "run_times": {"this_property": ["r²SCAN single point with electric field gradients, 2 runs (14 atoms): 22 s (288 k-points) and 30 s (540 k-points) on 16 vCPUs (AMD EPYC).", "r²SCAN single point (14 atoms, 288 k-points): 26 s on 16 vCPUs (AMD EPYC).", "Together these used 21 vCPU-minutes."]}}